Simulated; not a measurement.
{"property": "formation energy and charge levels of a defect in a 2D semiconductor or insulator", "host": "monolayer MoS₂ (2H) under 2% biaxial compression", "formula": "MoS2", "defect": "an adatom of Ni", "symbol": "Ni_ad", "series": ["Adatoms on monolayer MoS₂ under 2% biaxial compression, with what is put in changing", "Ni_ad in monolayer MoS₂, with the biaxial strain changing"], "method": "Plane-wave PAW DFT in our DFT code, on a free-standing monolayer that repeats only in its plane, with no symmetry and no vibrations. r²SCAN+rVV10 made 97 rough relaxations in a cell of 48 sites at one k-point, from different sites, remade bonds, random moves and net spins, and from the lowest neutral shapes among 120 relaxations in the learned potential PET-MAD and in another. r²SCAN+rVV10 relaxed the lowest few at each charge in the main cell of 108 sites at Γ, and HSE06, which has no dispersion here, relaxed the lowest few of those, and each charge's shape at the next. r²SCAN+rVV10 also tried HSE06's lowest. rev-vdW-DF2 relaxed only r²SCAN+rVV10's lowest, or failing that HSE06's. Each of these three functionals has its own lattice, which is strained and held. Forces were brought under 0.025 eV/Å. The charges from −2 to +2 were tried. The screened hybrid is a single point on HSE06's structure. It is r²SCAN with a share of exact exchange that follows the sheet's calculated screening, from 6% at short range to 100% at long range. Spin–orbit coupling is only in the values that name it, which are single points with any moment along the normal. Each listed charge's lowest state in the main cell was tested by our DFT code's search for lower electronic states. A charged cell is corrected to a lone defect by our own form of the dielectric-slab correction (after Komsa and others, Phys. Rev. X 4, 031044), with r²SCAN+rVV10's static polarisabilities and the far atoms' potentials.", "lab_check_and_known_error": "This kind missed its lab check for levels, sites and ionisation energies, and passed it for the type of doping. The levels were measured by tunnelling in Mo and W dichalcogenides on substrates, while these sheets are free, and are themselves uncertain by 0.1 to 0.35 eV. With spin–orbit shifts added, HSE06's one-electron levels missed 21 measured depths by 0.30 eV on average (14% of the gap, against a mark of 10%), mostly by being shallower, and ordered 87% of clearly different pairs rightly. Its charge transition levels missed 12 by 0.29 eV (15%), the screened hybrid's by 0.27 (14%), and both ordered only 55% rightly. HSE06 had the measured type of doping in 24 of 26 cases, and the site, shape or spin in 10 of 14, some of them measured on thicker crystals, and two hosts' ionisation energies missed by 3% on average. Before doubtful measurements were set aside those were 25 of 29, 10 of 15 and, for three hosts, 6%. No formation energy was checked against a measurement. In r²SCAN+rVV10, and mostly in Mo and W dichalcogenides, a cell about twice as large moved formation energies and levels by 0.02 eV on average (under 1% of the mean energy or gap), though a shallow carrier's can move by 0.2. In that functional VASP repeated 49 formation energies to 0.02 eV on average (0.7% of their mean size), and 99 levels to under 0.01 eV (0.3% of the gap). In 59 cases from across this kind, a search with three times the starts found an HSE06 state that was over 0.1 eV lower (4% of a typical gap) at 10 of 195 charges, by up to 0.85 eV, though at none in a Mo or W dichalcogenide.", "definitions": "A defect counts as named while its guests stay near their sites and no other atom leaves its own by most of a bond. Other defects of the same atoms, such as swaps, weren't searched in full. Charge transition levels are thermodynamic, between the lowest shapes and spins found at each charge, and include the weakly screened energy of charging a sheet in vacuum. Of the band gaps, only the screened hybrid's and G₀W₀'s have that energy too, so a level just beyond another method's edge (a negative depth) can be inside a free sheet's gap. The screened hybrid's depths can be a few tenths of an eV too large, as its gap is mostly wider than G₀W₀'s and lacks spin–orbit coupling. A substrate or a dielectric would narrow the gap, and make donors and acceptors shallower. A carrier spreads over the cell if its mean weight on the outer half of the atoms is over 60% of that on all. A charge that is only such a carrier isn't counted, and a method that doesn't hold a charge has no value for its levels. A defect that is positive at mid-gap acts as a donor, and one that is negative as an acceptor, while a neutral one may still be a deep trap. There two charges are given where a level lies within 0.1 eV, and a neutral defect's spread carrier counts as given up. The screening length is 2π times the in-plane polarisability. One-electron levels are Kohn–Sham eigenvalues above that method's valence band, aligned by the far atoms with no charge correction. They're among the ten bands on either side of the last filled one, less those that spread over the cell. Without spin or spin–orbit coupling each holds two electrons. HSE06's solid reservoirs have r²SCAN+rVV10's cells, which are scaled to its own minimum unless they hold layers, chains or molecules. In a limit that is rich in one of the host's elements, the monolayer sets the other's, and no further compound is considered. A method in which the monolayer is unstable against its elements has no such limits. Heights count from the bent sheet, and nearest atoms are in Å from the defect's middle, with z along the normal. Moments are Hirshfeld's. A small v is a vacancy.", "notes": ["The functionals differ over magnetic metals, and HSE06 suits them least, so formation energies from metallic Ni are less sure, though the levels don't rest on that. In HSE06, r²SCAN+rVV10 and rev-vdW-DF2 that metal has 0.9, 0.7 and 0.6 μB, and a cohesion of 3.4, 4.8 and 4.9 eV an atom.", "At the charge +2, HSE06 didn't hold a further hole at the defect.", "At the charge -2, HSE06 didn't hold a further electron at the defect.", "In the screened hybrid the charge -1 is stable over less than 0.15 eV, which is within the method's error."], "host_values": {"lattice_constants_Å": {"HSE06": [3.087], "r²SCAN+rVV10": [3.109], "rev-vdW-DF2": [3.107]}, "bonds_in_HSE06_Å": {"Mo–S": [2.37]}, "band_gap_eV": {"HSE06": 2.5, "screened hybrid": 3.01, "r²SCAN+rVV10": 2.03, "rev-vdW-DF2": 1.81, "r²SCAN+rVV10 with spin–orbit coupling": 1.92}, "valence_band_from_the_vacuum_eV": {"HSE06": -6.28, "screened hybrid": -6.58, "r²SCAN+rVV10": -6.1, "rev-vdW-DF2": -6.07, "r²SCAN+rVV10 with spin–orbit coupling": -6.03}, "static_screening_length_in_r²SCAN+rVV10_Å": 41.1, "formation_energy_eV_per_formula_unit": {"HSE06": -2.88, "r²SCAN+rVV10": -2.73, "rev-vdW-DF2": -2.64}}, "formation_energy_when_neutral_eV": {"from fcc Ni": {"HSE06": 1.57, "r²SCAN+rVV10": 1.66, "rev-vdW-DF2": 1.53}}, "energy_released_as_the_free_neutral_atom_joins_the_sheet_eV": {"HSE06": 1.8, "r²SCAN+rVV10": 3.19, "rev-vdW-DF2": 3.35}, "charge_with_the_Fermi_level_at_mid_gap": {"HSE06": "0", "screened hybrid": "0", "r²SCAN+rVV10": "0", "rev-vdW-DF2": "0"}, "charges_stable_within_the_gap": {"HSE06": [1, 0], "screened hybrid": [1, 0, -1]}, "charge_transition_levels": [{"transition": "(+1/0)", "from_the_vacuum_eV": {"HSE06": -5.37, "screened hybrid": -5.91, "r²SCAN+rVV10": -6.08, "rev-vdW-DF2": -6.3, "r²SCAN+rVV10 with spin–orbit coupling": -6.08}, "above_the_valence_band_eV": {"HSE06": 0.91, "screened hybrid": 0.67, "r²SCAN+rVV10": 0.02, "rev-vdW-DF2": -0.24, "r²SCAN+rVV10 with spin–orbit coupling": -0.05}, "below_the_conduction_band_eV": {"HSE06": 1.59, "screened hybrid": 2.34, "r²SCAN+rVV10": 2.01, "rev-vdW-DF2": 2.05, "r²SCAN+rVV10 with spin–orbit coupling": 1.97}}, {"transition": "(0/-1)", "from_the_vacuum_eV": {"HSE06": -3.55, "screened hybrid": -3.69, "r²SCAN+rVV10": -3.8, "r²SCAN+rVV10 with spin–orbit coupling": -3.81}, "above_the_valence_band_eV": {"HSE06": 2.73, "screened hybrid": 2.89, "r²SCAN+rVV10": 2.3, "r²SCAN+rVV10 with spin–orbit coupling": 2.22}, "below_the_conduction_band_eV": {"HSE06": -0.23, "screened hybrid": 0.12, "r²SCAN+rVV10": -0.27, "r²SCAN+rVV10 with spin–orbit coupling": -0.3}}], "agreement_of_the_methods": "HSE06, r²SCAN+rVV10 and rev-vdW-DF2 agree on the sign of the formation energy from the elements, and span 0.13 eV, or 8% of the largest. HSE06, screened hybrid, r²SCAN+rVV10 and rev-vdW-DF2 agree on its charge at mid-gap. From the vacuum, the 4 functionals' (+1/0) levels span 0.93 eV, or 37% of HSE06's gap. From the vacuum, the 3 functionals' (0/-1) levels span 0.25 eV, or 10% of HSE06's gap.", "states": [{"charge": 1, "method": "HSE06", "net_spin_μB": 1, "structure": "One Ni lies 1.28 Å beyond the sheet's outer plane of atoms, in line with a site of Mo along the normal, with 3 S at 2.23 (×2) and 2.26 Å and 1 Mo at 2.83 Å.", "largest_moments_μB": ["Ni 0.94"], "Bader_charges_e": ["Ni +0.65"], "one_electron_levels_in_the_gap_eV": {"HSE06": ["2.08: up, empty, 43% on Mo, 35% on S, 22% on Ni", "2.10: down, empty, 38% on Mo, 32% on S, 30% on Ni", "2.15: down, empty, 45% on Mo, 37% on S, 19% on Ni"], "r²SCAN+rVV10 with spin–orbit coupling": ["0.46: empty", "1.55: empty", "1.63: empty", "1.84: empty"]}, "charge_correction_eV": 0.9, "nearest_atoms": ["Ni 0.00 0.00 2.89", "S 1.62 -0.88 1.63", "S -1.62 -0.88 1.63", "S 0.00 1.88 1.64", "Mo 0.00 0.03 0.06"]}, {"charge": 0, "method": "HSE06", "net_spin_μB": 0, "structure": "One Ni lies 1.00 Å beyond the sheet's outer plane of atoms, in line with a site of Mo along the normal, with 3 S at 2.09 Å and 1 Mo at 2.56 Å.", "Bader_charges_e": ["Ni +0.32"], "one_electron_levels_in_the_gap_eV": {"HSE06": ["0.07: filled, 40% on Ni, 31% on Mo, 29% on S", "0.13 (×2): filled, 44% on Ni, 33% on Mo, 23% on S"], "r²SCAN+rVV10 with spin–orbit coupling": ["0.10 (×2): filled", "0.19 (×4): filled"]}, "nearest_atoms": ["Ni 0.00 0.00 2.61", "S 0.00 1.86 1.65", "S 1.61 -0.93 1.65", "S -1.61 -0.93 1.65", "Mo 0.00 0.00 0.05"], "next_states_found": [{"higher_by_eV": {"HSE06": 0.65}, "net_spin_μB": 2, "structure": "One Ni lies 1.35 Å beyond the sheet's outer plane of atoms, in line with a site of Mo along the normal, with 3 S at 2.24 (×2) and 2.28 Å and 1 Mo at 2.90 Å."}]}, {"charge": -1, "method": "HSE06", "net_spin_μB": 1, "structure": "One Ni lies 1.04 Å beyond the sheet's outer plane of atoms, in line with a site of Mo along the normal, with 3 S at 2.09 Å and 1 Mo at 2.60 Å.", "largest_moments_μB": ["Ni 0.18", "Mo 0.15"], "Bader_charges_e": ["Ni +0.24"], "one_electron_levels_in_the_gap_eV": {"HSE06": ["0.02: up, filled, 42% on Ni, 30% on Mo, 28% on S", "0.29 (×2): up, filled, 50% on Ni, 27% on Mo, 23% on S", "2.23: up, filled, 45% on Mo, 42% on S, 13% on Ni", "0.29: down, filled, 44% on Ni, 28% on S, 27% on Mo", "0.36 (×2): down, filled, 51% on Ni, 26% on Mo, 23% on S"], "r²SCAN+rVV10 with spin–orbit coupling": ["0.14: filled", "0.26: filled", "0.30: filled", "0.35 (×3): filled", "1.80: filled"]}, "charge_correction_eV": 0.77, "nearest_atoms": ["Ni 0.00 0.00 2.65", "S 0.00 1.85 1.67", "S 1.60 -0.92 1.67", "S -1.60 -0.92 1.67", "Mo 0.00 0.00 0.05"]}], "lowest_neutral_shapes_of_the_search": [{"method": "r²SCAN+rVV10, roughly, in the small cell", "above_the_lowest_eV": 0.0, "net_spin_μB": 0, "structure": "One Ni lies 0.97 Å beyond the sheet's outer plane of atoms, in line with a site of Mo along the normal, with 3 S at 2.09 Å and 1 Mo at 2.55 Å."}, {"method": "r²SCAN+rVV10, roughly, in the small cell", "above_the_lowest_eV": 0.43, "net_spin_μB": 0, "structure": "One Ni lies 0.68 Å beyond the sheet's outer plane of atoms, in a hollow, with 3 S at 2.04 Å and 3 Mo at 2.86 Å."}, {"method": "r²SCAN+rVV10, roughly, in the small cell", "above_the_lowest_eV": 1.54, "net_spin_μB": 2, "structure": "One Ni lies 1.38 Å beyond the sheet's outer plane of atoms, in a hollow, with 3 S at 2.23 (×2) and 2.28 Å."}, {"method": "r²SCAN+rVV10, roughly, in the small cell", "above_the_lowest_eV": 1.82, "net_spin_μB": 0, "structure": "One Ni lies 1.92 Å beyond the sheet's outer plane of atoms, in line with a site of S along the normal, with 1 S at 1.93 Å."}], "run_times": ["r²SCAN+rVV10 single point in our DFT code (48 atoms): 12 s on 4 vCPUs (AMD EPYC).", "r²SCAN+rVV10 rough relaxations of the search, up to eight in turn, in our DFT code, 18 runs (49 atoms): 94 to 2,303 s each on 4 vCPUs (AMD EPYC 9755).", "relaxations with a learned potential, and not DFT (49 atoms): 6 s on one shared H100.", "relaxations with the learned potential PET-MAD, and not DFT (49 atoms): 116 s on 16 vCPUs (AMD EPYC).", "r²SCAN+rVV10 single point in our DFT code, 5 runs (108 to 109 atoms): 25 to 143 s each on 16 vCPUs (AMD EPYC, Intel Xeon 6975P-C).", "r²SCAN+rVV10 relaxation in our DFT code, 7 runs (109 atoms): 61 to 190 s each on 16 vCPUs (AMD EPYC 9755, Intel Xeon 6975P-C).", "HSE06 single point in our DFT code (108 atoms): 11 s on one H200.", "HSE06 relaxation in our DFT code, 8 runs (109 atoms): 10 to 27 s each on one H100.", "HSE06 search for a lower electronic state in our DFT code, 4 runs (109 atoms): 42 to 112 s each on one H100.", "r²SCAN+rVV10 search for a lower electronic state in our DFT code, 3 runs (109 atoms): 363 to 494 s each on 16 vCPUs (AMD EPYC 9755, Intel Xeon 6975P-C).", "screened hybrid single point in our DFT code (108 atoms): 22 s on one H200.", "screened hybrid single point with a search for a lower electronic state in our DFT code, 3 runs (109 atoms): 35 to 106 s each on one H100.", "rev-vdW-DF2 single point in our DFT code (108 atoms): 20 s on 16 vCPUs (AMD EPYC).", "rev-vdW-DF2 relaxation with a search for a lower electronic state in our DFT code, 3 runs (109 atoms): 61 to 210 s each on 16 vCPUs (AMD EPYC 9755, Intel Xeon 6975P-C).", "r²SCAN+rVV10 spin–orbit single point in our DFT code (108 atoms): 13 s on one H200.", "r²SCAN+rVV10 spin–orbit single point with a search for a lower electronic state in our DFT code, 3 runs (109 atoms): 19 to 52 s each on one H100."]}